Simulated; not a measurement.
{"series": "A free film of tetragonal (P4₂/nmc) ZrO2 with (101) faces, 6 layers of cations thick, at its crystal's own lattice, bare, doped with 1 × (a dopant's neutral group) in the cell", "what_changes": "the dopant", "about": "These values are gathered from the members' own records, and the series may have further members that aren't given here. A pair of members is compared in the methods that have both. The methods disagree on it if two put it in opposite orders, each by more than any stated margin, and it's otherwise too close to tell if one is within that margin. Signs are counted likewise. A percentage is null where the mean size is within the margin. Agreement between methods doesn't show that they're right.", "quantities": [{"quantity": "the segregation energy from the middle to the top layer, in eV for each atom of the first-named dopant", "methods_and_checks": ["Single points, in VASP unless another code is named, on r²SCAN+rVV10 structures that the learned potential PET-MAD searched, at 0 K with static nuclei. One-shot HSE06 is HSE06's energy and levels on r²SCAN+rVV10's orbitals, without self-consistency. Each member is in the lowest form that was found to keep its phase and its dopants' depth, and their sites in those needn't be alike. r²SCAN+rVV10's segregation energies, against 4 estimated from annealed surfaces (Y in ZrO2 and Al2O3, Ca in MgO and Mg in Al2O3): 143% off on average (our mark is 50%), and 3 are too large in size; 4 of 4 have the right sign. This missed our marks. Their trends across dopants, and the solution energies, are unchecked. A search with twice the effort, from another seed, found a lower form, by over 0.05 eV a cell, in 3 of 35 of the dopants' depths that keep their phase. The largest gain was 1.05 eV a cell, or 70% of their mean solution energy."], "members": [{"member": "1 N for O and 1 F for O", "r²SCAN+rVV10": -0.891, "r²SCAN": -0.873, "PBEsol": -0.91, "LDA": -0.919, "one-shot HSE06": -0.954}, {"member": "2 N for O and 1 O vacancy", "note": "Its record lists doubts. With the dopants in the middle, the bonds of a face's layer change by 0.38 Å, though the film passes our mark, so the values that count from it include that rearrangement.", "r²SCAN+rVV10": -0.485, "r²SCAN": -0.497, "PBEsol": -0.488, "LDA": -0.483, "one-shot HSE06": -0.525}, {"member": "1 Ba for Zr and 1 O vacancy", "note": "The film leaves its phase with the dopants in the middle, so no value here counts from that. The undoped film may have such a lower form too, whether or not its own record has found one, so this doesn't show that the dopants cause it."}, {"member": "1 Be for Zr and 1 O vacancy", "note": "Its record lists doubts.", "r²SCAN+rVV10": -1.562, "r²SCAN": -1.485, "PBEsol": -1.388, "LDA": -1.581, "one-shot HSE06": -1.569}, {"member": "1 Ca for Zr and 1 O vacancy", "note": "Its record lists doubts. With the dopants in the middle, the bonds of a face's layer change by 0.39 Å, though the film passes our mark, so the values that count from it include that rearrangement.", "r²SCAN+rVV10": -1.54, "r²SCAN": -1.465, "PBEsol": -1.399, "LDA": -1.494, "one-shot HSE06": -1.481}, {"member": "1 Mg for Zr and 1 O vacancy", "note": "Its record lists doubts. With the dopants in the middle, the bonds of a face's layer change by 0.38 Å, though the film passes our mark, so the values that count from it include that rearrangement.", "r²SCAN+rVV10": -1.096, "r²SCAN": -1.032, "PBEsol": -0.969, "LDA": -1.067, "one-shot HSE06": -1.045}, {"member": "1 Sr for Zr and 1 O vacancy", "note": "Its record lists doubts. With the dopants in the middle, the bonds of a face's layer change by 0.39 Å, though the film passes our mark, so the values that count from it include that rearrangement.", "r²SCAN+rVV10": -1.989, "r²SCAN": -1.883, "PBEsol": -1.813, "LDA": -1.993, "one-shot HSE06": -1.881}, {"member": "1 Zn for Zr and 1 O vacancy", "note": "Its record lists doubts. With the dopants in the middle, the bonds of a face's layer change by 0.38 Å, though the film passes our mark, so the values that count from it include that rearrangement.", "r²SCAN+rVV10": -1.338, "r²SCAN": -1.301, "PBEsol": -1.291, "LDA": -1.398, "one-shot HSE06": -1.324}, {"member": "1 Al for Zr and 1 F for O", "r²SCAN+rVV10": -1.018, "r²SCAN": -0.996, "PBEsol": -0.963, "LDA": -0.962, "one-shot HSE06": -1.067}, {"member": "1 Al for Zr and 1 interstitial H", "note": "Its record lists doubts.", "r²SCAN+rVV10": -1.584, "r²SCAN": -1.592, "PBEsol": -1.466, "LDA": -1.435, "one-shot HSE06": -1.677}, {"member": "1 La for Zr and 1 F for O", "r²SCAN+rVV10": -2.027, "r²SCAN": -1.944, "PBEsol": -1.945, "LDA": -2.13, "one-shot HSE06": -2.003}, {"member": "1 La for Zr and 1 interstitial H", "note": "Its record lists doubts.", "r²SCAN+rVV10": -2.557, "r²SCAN": -2.45, "PBEsol": -2.385, "LDA": -2.647, "one-shot HSE06": -2.511}, {"member": "1 Y for Zr and 1 interstitial H", "note": "Its record lists doubts.", "r²SCAN+rVV10": -1.998, "r²SCAN": -1.912, "PBEsol": -1.844, "LDA": -2.015, "one-shot HSE06": -1.961}, {"member": "2 Al for Zr and 1 O vacancy", "note": "Its record lists doubts.", "r²SCAN+rVV10": -0.67, "r²SCAN": -0.663, "PBEsol": -0.548, "LDA": -0.507, "one-shot HSE06": -0.677}, {"member": "2 Dy for Zr and 1 O vacancy", "note": "Its record lists doubts.", "r²SCAN+rVV10": -0.511, "r²SCAN": -0.505, "PBEsol": -0.432, "LDA": -0.422, "one-shot HSE06": -0.504}, {"member": "2 Ga for Zr and 1 O vacancy", "note": "Its record lists doubts.", "r²SCAN+rVV10": -0.625, "r²SCAN": -0.64, "PBEsol": -0.529, "LDA": -0.466, "one-shot HSE06": -0.667}, {"member": "2 Gd for Zr and 1 O vacancy", "note": "Its record lists doubts.", "r²SCAN+rVV10": -0.582, "r²SCAN": -0.565, "PBEsol": -0.494, "LDA": -0.505, "one-shot HSE06": -0.563}, {"member": "2 In for Zr and 1 O vacancy", "note": "Its record lists doubts. With the dopants in the middle, the bonds of a face's layer change by 0.38 Å, though the film passes our mark, so the values that count from it include that rearrangement.", "r²SCAN+rVV10": -0.578, "r²SCAN": -0.568, "PBEsol": -0.585, "LDA": -0.607, "one-shot HSE06": -0.594}, {"member": "2 La for Zr and 1 O vacancy", "note": "Its record lists doubts. With the dopants in the middle, the bonds of a face's layer change by 0.38 Å, though the film passes our mark, so the values that count from it include that rearrangement.", "r²SCAN+rVV10": -1.068, "r²SCAN": -1.048, "PBEsol": -0.958, "LDA": -1.001, "one-shot HSE06": -1.056}, {"member": "2 Lu for Zr and 1 O vacancy", "note": "Its record lists doubts.", "r²SCAN+rVV10": -0.4, "r²SCAN": -0.394, "PBEsol": -0.337, "LDA": -0.324, "one-shot HSE06": -0.402}, {"member": "2 Nd for Zr and 1 O vacancy", "note": "Its record lists doubts. With the dopants in the middle, the bonds of a face's layer change by 0.37 Å, though the film passes our mark, so the values that count from it include that rearrangement.", "r²SCAN+rVV10": -0.854, "r²SCAN": -0.834, "PBEsol": -0.763, "LDA": -0.793, "one-shot HSE06": -0.826}, {"member": "2 Sc for Zr and 1 O vacancy", "note": "Its record lists doubts. With the dopants in the middle, the bonds of a face's layer change by 0.38 Å, though the film passes our mark, so the values that count from it include that rearrangement.", "r²SCAN+rVV10": -0.513, "r²SCAN": -0.492, "PBEsol": -0.466, "LDA": -0.482, "one-shot HSE06": -0.479}, {"member": "2 Sm for Zr and 1 O vacancy", "note": "Its record lists doubts.", "r²SCAN+rVV10": -0.65, "r²SCAN": -0.638, "PBEsol": -0.554, "LDA": -0.56, "one-shot HSE06": -0.632}, {"member": "2 Y for Zr and 1 O vacancy", "note": "Its record lists doubts.", "r²SCAN+rVV10": -0.543, "r²SCAN": -0.528, "PBEsol": -0.463, "LDA": -0.462, "one-shot HSE06": -0.528}, {"member": "1 Ce for Zr", "r²SCAN+rVV10": -1.003, "r²SCAN": -1.005, "PBEsol": -0.941, "LDA": -0.972, "one-shot HSE06": -0.93}, {"member": "1 Ge for Zr", "r²SCAN+rVV10": 0.014, "r²SCAN": 0.006, "PBEsol": 0.019, "LDA": 0.011, "one-shot HSE06": 0.011}, {"member": "1 Hf for Zr", "r²SCAN+rVV10": 0.112, "r²SCAN": 0.104, "PBEsol": 0.078, "LDA": 0.072, "one-shot HSE06": 0.078}, {"member": "1 Si for Zr", "r²SCAN+rVV10": -0.12, "r²SCAN": -0.152, "PBEsol": -0.087, "LDA": -0.005, "one-shot HSE06": -0.214}, {"member": "1 Sn for Zr", "r²SCAN+rVV10": -0.092, "r²SCAN": -0.092, "PBEsol": -0.146, "LDA": -0.179, "one-shot HSE06": -0.131}, {"member": "1 Ti for Zr", "r²SCAN+rVV10": -0.004, "r²SCAN": -0.061, "PBEsol": -0.041, "LDA": 0.107, "one-shot HSE06": -0.132}, {"member": "1 Nb for Zr and 1 N for O", "r²SCAN+rVV10": -0.237, "r²SCAN": -0.257, "PBEsol": -0.277, "LDA": -0.275, "one-shot HSE06": -0.298}, {"member": "1 Ta for Zr and 1 N for O", "r²SCAN+rVV10": -0.232, "r²SCAN": -0.261, "PBEsol": -0.275, "LDA": -0.272, "one-shot HSE06": -0.303}], "agreement": {"margin": 0.03, "all methods": {"on_each_member's_sign": {"agree": 28, "disagree": 1, "too_close_to_tell": 2}, "on_each_pair's_order": {"agree": 425, "disagree": 11, "too_close_to_tell": 29}}, "r²SCAN against r²SCAN+rVV10": {"on_each_member's_sign": {"agree": 29, "disagree": 0, "too_close_to_tell": 2}, "on_each_pair's_order": {"agree": 446, "disagree": 0, "too_close_to_tell": 19}, "mean_difference": 0.0199, "mean_absolute_difference_as_percent_of_the_mean_size": 3.7, "mean_absolute_difference_in_changes_between_members_as_percent_of_their_mean_size": 5.9}, "PBEsol against r²SCAN+rVV10": {"on_each_member's_sign": {"agree": 29, "disagree": 0, "too_close_to_tell": 2}, "on_each_pair's_order": {"agree": 438, "disagree": 3, "too_close_to_tell": 24}, "mean_difference": 0.0639, "mean_absolute_difference_as_percent_of_the_mean_size": 9.1, "mean_absolute_difference_in_changes_between_members_as_percent_of_their_mean_size": 10.4}, "LDA against r²SCAN+rVV10": {"on_each_member's_sign": {"agree": 28, "disagree": 0, "too_close_to_tell": 3}, "on_each_pair's_order": {"agree": 432, "disagree": 6, "too_close_to_tell": 27}, "mean_difference": 0.0282, "mean_absolute_difference_as_percent_of_the_mean_size": 7.4, "mean_absolute_difference_in_changes_between_members_as_percent_of_their_mean_size": 11.1}, "one-shot HSE06 against r²SCAN+rVV10": {"on_each_member's_sign": {"agree": 29, "disagree": 0, "too_close_to_tell": 2}, "on_each_pair's_order": {"agree": 442, "disagree": 0, "too_close_to_tell": 23}, "mean_difference": -0.00658, "mean_absolute_difference_as_percent_of_the_mean_size": 4.8, "mean_absolute_difference_in_changes_between_members_as_percent_of_their_mean_size": 7.9}}}, {"quantity": "the segregation energy from the middle to the second layer, in eV for each atom of the first-named dopant", "methods_and_checks": ["Single points, in VASP unless another code is named, on r²SCAN+rVV10 structures that the learned potential PET-MAD searched, at 0 K with static nuclei. One-shot HSE06 is HSE06's energy and levels on r²SCAN+rVV10's orbitals, without self-consistency. Each member is in the lowest form that was found to keep its phase and its dopants' depth, and their sites in those needn't be alike. r²SCAN+rVV10's segregation energies, against 4 estimated from annealed surfaces (Y in ZrO2 and Al2O3, Ca in MgO and Mg in Al2O3): 143% off on average (our mark is 50%), and 3 are too large in size; 4 of 4 have the right sign. This missed our marks. Their trends across dopants, and the solution energies, are unchecked. A search with twice the effort, from another seed, found a lower form, by over 0.05 eV a cell, in 3 of 35 of the dopants' depths that keep their phase. The largest gain was 1.05 eV a cell, or 70% of their mean solution energy."], "members": [{"member": "1 N for O and 1 F for O", "r²SCAN+rVV10": -0.134, "r²SCAN": -0.208, "PBEsol": -0.142, "LDA": 0.002, "one-shot HSE06": -0.289}, {"member": "2 N for O and 1 O vacancy", "note": "Its record lists doubts. With the dopants in the middle, the bonds of a face's layer change by 0.38 Å, though the film passes our mark, so the values that count from it include that rearrangement.", "r²SCAN+rVV10": -0.563, "r²SCAN": -0.566, "PBEsol": -0.567, "LDA": -0.593, "one-shot HSE06": -0.604}, {"member": "1 Ba for Zr and 1 O vacancy", "note": "The film leaves its phase with the dopants in the middle, so no value here counts from that. The undoped film may have such a lower form too, whether or not its own record has found one, so this doesn't show that the dopants cause it."}, {"member": "1 Be for Zr and 1 O vacancy", "note": "Its record lists doubts.", "r²SCAN+rVV10": -0.927, "r²SCAN": -0.885, "PBEsol": -0.943, "LDA": -1.105, "one-shot HSE06": -0.998}, {"member": "1 Ca for Zr and 1 O vacancy", "note": "Its record lists doubts. With the dopants in the middle, the bonds of a face's layer change by 0.39 Å, though the film passes our mark, so the values that count from it include that rearrangement.", "r²SCAN+rVV10": -0.836, "r²SCAN": -0.819, "PBEsol": -0.796, "LDA": -0.838, "one-shot HSE06": -0.832}, {"member": "1 Mg for Zr and 1 O vacancy", "note": "Its record lists doubts. With the dopants in the middle, the bonds of a face's layer change by 0.38 Å, though the film passes our mark, so the values that count from it include that rearrangement.", "r²SCAN+rVV10": -1.034, "r²SCAN": -1.013, "PBEsol": -0.977, "LDA": -1.038, "one-shot HSE06": -1.027}, {"member": "1 Sr for Zr and 1 O vacancy", "note": "Its record lists doubts. With the dopants in the middle, the bonds of a face's layer change by 0.39 Å, though the film passes our mark, so the values that count from it include that rearrangement.", "r²SCAN+rVV10": -0.776, "r²SCAN": -0.747, "PBEsol": -0.742, "LDA": -0.817, "one-shot HSE06": -0.75}, {"member": "1 Zn for Zr and 1 O vacancy", "note": "Its record lists doubts. With the dopants in the middle, the bonds of a face's layer change by 0.38 Å, though the film passes our mark, so the values that count from it include that rearrangement.", "r²SCAN+rVV10": -1.097, "r²SCAN": -1.078, "PBEsol": -1.047, "LDA": -1.115, "one-shot HSE06": -1.107}, {"member": "1 Al for Zr and 1 F for O", "r²SCAN+rVV10": -0.258, "r²SCAN": -0.273, "PBEsol": -0.233, "LDA": -0.168, "one-shot HSE06": -0.299}, {"member": "1 Al for Zr and 1 interstitial H", "note": "Its record lists doubts.", "r²SCAN+rVV10": -0.508, "r²SCAN": -0.549, "PBEsol": -0.492, "LDA": -0.369, "one-shot HSE06": -0.554}, {"member": "1 La for Zr and 1 F for O", "r²SCAN+rVV10": -0.344, "r²SCAN": -0.33, "PBEsol": -0.408, "LDA": -0.509, "one-shot HSE06": -0.428}, {"member": "1 La for Zr and 1 interstitial H", "note": "Its record lists doubts.", "r²SCAN+rVV10": -0.338, "r²SCAN": -0.321, "PBEsol": -0.432, "LDA": -0.545, "one-shot HSE06": -0.402}, {"member": "1 Y for Zr and 1 interstitial H", "note": "Its record lists doubts.", "r²SCAN+rVV10": -0.282, "r²SCAN": -0.274, "PBEsol": -0.366, "LDA": -0.468, "one-shot HSE06": -0.381}, {"member": "2 Al for Zr and 1 O vacancy", "note": "Its record lists doubts.", "r²SCAN+rVV10": -0.531, "r²SCAN": -0.534, "PBEsol": -0.504, "LDA": -0.468, "one-shot HSE06": -0.567}, {"member": "2 Dy for Zr and 1 O vacancy", "note": "Its record lists doubts.", "r²SCAN+rVV10": -0.443, "r²SCAN": -0.444, "PBEsol": -0.406, "LDA": -0.405, "one-shot HSE06": -0.44}, {"member": "2 Ga for Zr and 1 O vacancy", "note": "Its record lists doubts.", "r²SCAN+rVV10": -0.405, "r²SCAN": -0.404, "PBEsol": -0.33, "LDA": -0.28, "one-shot HSE06": -0.408}, {"member": "2 Gd for Zr and 1 O vacancy", "note": "Its record lists doubts.", "r²SCAN+rVV10": -0.437, "r²SCAN": -0.437, "PBEsol": -0.398, "LDA": -0.397, "one-shot HSE06": -0.432}, {"member": "2 In for Zr and 1 O vacancy", "note": "Its record lists doubts. With the dopants in the middle, the bonds of a face's layer change by 0.38 Å, though the film passes our mark, so the values that count from it include that rearrangement.", "r²SCAN+rVV10": -0.429, "r²SCAN": -0.422, "PBEsol": -0.401, "LDA": -0.418, "one-shot HSE06": -0.423}, {"member": "2 La for Zr and 1 O vacancy", "note": "Its record lists doubts. With the dopants in the middle, the bonds of a face's layer change by 0.38 Å, though the film passes our mark, so the values that count from it include that rearrangement.", "r²SCAN+rVV10": -0.414, "r²SCAN": -0.417, "PBEsol": -0.382, "LDA": -0.367, "one-shot HSE06": -0.407}, {"member": "2 Lu for Zr and 1 O vacancy", "note": "Its record lists doubts.", "r²SCAN+rVV10": -0.45, "r²SCAN": -0.452, "PBEsol": -0.417, "LDA": -0.414, "one-shot HSE06": -0.449}, {"member": "2 Nd for Zr and 1 O vacancy", "note": "Its record lists doubts. With the dopants in the middle, the bonds of a face's layer change by 0.37 Å, though the film passes our mark, so the values that count from it include that rearrangement.", "r²SCAN+rVV10": -0.451, "r²SCAN": -0.457, "PBEsol": -0.421, "LDA": -0.407, "one-shot HSE06": -0.461}, {"member": "2 Sc for Zr and 1 O vacancy", "note": "Its record lists doubts. With the dopants in the middle, the bonds of a face's layer change by 0.38 Å, though the film passes our mark, so the values that count from it include that rearrangement.", "r²SCAN+rVV10": -0.475, "r²SCAN": -0.468, "PBEsol": -0.448, "LDA": -0.463, "one-shot HSE06": -0.471}, {"member": "2 Sm for Zr and 1 O vacancy", "note": "Its record lists doubts.", "r²SCAN+rVV10": -0.433, "r²SCAN": -0.431, "PBEsol": -0.383, "LDA": -0.38, "one-shot HSE06": -0.416}, {"member": "2 Y for Zr and 1 O vacancy", "note": "Its record lists doubts.", "r²SCAN+rVV10": -0.441, "r²SCAN": -0.44, "PBEsol": -0.404, "LDA": -0.405, "one-shot HSE06": -0.437}, {"member": "1 Ce for Zr", "r²SCAN+rVV10": -0.024, "r²SCAN": -0.038, "PBEsol": -0.047, "LDA": -0.027, "one-shot HSE06": -0.048}, {"member": "1 Ge for Zr", "r²SCAN+rVV10": -0.08, "r²SCAN": -0.079, "PBEsol": -0.048, "LDA": -0.053, "one-shot HSE06": -0.069}, {"member": "1 Hf for Zr", "r²SCAN+rVV10": -0.007, "r²SCAN": -0.008, "PBEsol": -0.008, "LDA": -0.012, "one-shot HSE06": -0.009}, {"member": "1 Si for Zr", "r²SCAN+rVV10": -0.141, "r²SCAN": -0.175, "PBEsol": -0.151, "LDA": -0.09, "one-shot HSE06": -0.244}, {"member": "1 Sn for Zr", "r²SCAN+rVV10": -0.03, "r²SCAN": -0.037, "PBEsol": -0.03, "LDA": -0.033, "one-shot HSE06": -0.059}, {"member": "1 Ti for Zr", "r²SCAN+rVV10": -0.106, "r²SCAN": -0.117, "PBEsol": -0.12, "LDA": -0.121, "one-shot HSE06": -0.154}, {"member": "1 Nb for Zr and 1 N for O", "r²SCAN+rVV10": -0.114, "r²SCAN": -0.126, "PBEsol": -0.155, "LDA": -0.151, "one-shot HSE06": -0.181}, {"member": "1 Ta for Zr and 1 N for O", "r²SCAN+rVV10": -0.149, "r²SCAN": -0.208, "PBEsol": -0.184, "LDA": -0.082, "one-shot HSE06": -0.316}], "agreement": {"margin": 0.03, "all methods": {"on_each_member's_sign": {"agree": 27, "disagree": 0, "too_close_to_tell": 4}, "on_each_pair's_order": {"agree": 352, "disagree": 50, "too_close_to_tell": 63}}, "r²SCAN against r²SCAN+rVV10": {"on_each_member's_sign": {"agree": 28, "disagree": 0, "too_close_to_tell": 3}, "on_each_pair's_order": {"agree": 417, "disagree": 0, "too_close_to_tell": 48}, "mean_difference": -0.00323, "mean_absolute_difference_as_percent_of_the_mean_size": 3.7, "mean_absolute_difference_in_changes_between_members_as_percent_of_their_mean_size": 7.6}, "PBEsol against r²SCAN+rVV10": {"on_each_member's_sign": {"agree": 28, "disagree": 0, "too_close_to_tell": 3}, "on_each_pair's_order": {"agree": 395, "disagree": 7, "too_close_to_tell": 63}, "mean_difference": 0.00887, "mean_absolute_difference_as_percent_of_the_mean_size": 8.4, "mean_absolute_difference_in_changes_between_members_as_percent_of_their_mean_size": 13.9}, "LDA against r²SCAN+rVV10": {"on_each_member's_sign": {"agree": 27, "disagree": 0, "too_close_to_tell": 4}, "on_each_pair's_order": {"agree": 360, "disagree": 46, "too_close_to_tell": 59}, "mean_difference": 0.0039, "mean_absolute_difference_as_percent_of_the_mean_size": 15.1, "mean_absolute_difference_in_changes_between_members_as_percent_of_their_mean_size": 28.8}, "one-shot HSE06 against r²SCAN+rVV10": {"on_each_member's_sign": {"agree": 28, "disagree": 0, "too_close_to_tell": 3}, "on_each_pair's_order": {"agree": 397, "disagree": 0, "too_close_to_tell": 68}, "mean_difference": -0.0324, "mean_absolute_difference_as_percent_of_the_mean_size": 9.4, "mean_absolute_difference_in_changes_between_members_as_percent_of_their_mean_size": 16.4}}}, {"quantity": "the segregation energy from the second to the top layer, in eV for each atom of the first-named dopant", "methods_and_checks": ["Single points, in VASP unless another code is named, on r²SCAN+rVV10 structures that the learned potential PET-MAD searched, at 0 K with static nuclei. One-shot HSE06 is HSE06's energy and levels on r²SCAN+rVV10's orbitals, without self-consistency. Each member is in the lowest form that was found to keep its phase and its dopants' depth, and their sites in those needn't be alike. r²SCAN+rVV10's segregation energies, against 4 estimated from annealed surfaces (Y in ZrO2 and Al2O3, Ca in MgO and Mg in Al2O3): 143% off on average (our mark is 50%), and 3 are too large in size; 4 of 4 have the right sign. This missed our marks. Their trends across dopants, and the solution energies, are unchecked. A search with twice the effort, from another seed, found a lower form, by over 0.05 eV a cell, in 3 of 35 of the dopants' depths that keep their phase. The largest gain was 1.05 eV a cell, or 70% of their mean solution energy."], "members": [{"member": "1 N for O and 1 F for O", "r²SCAN+rVV10": -0.758, "r²SCAN": -0.665, "PBEsol": -0.768, "LDA": -0.921, "one-shot HSE06": -0.665}, {"member": "2 N for O and 1 O vacancy", "note": "Its record lists doubts. With the dopants in the middle, the bonds of a face's layer change by 0.38 Å, though the film passes our mark, so the values that count from it include that rearrangement.", "r²SCAN+rVV10": 0.078, "r²SCAN": 0.069, "PBEsol": 0.079, "LDA": 0.11, "one-shot HSE06": 0.079}, {"member": "1 Ba for Zr and 1 O vacancy", "note": "The film leaves its phase with the dopants in the middle, so no value here counts from that. The undoped film may have such a lower form too, whether or not its own record has found one, so this doesn't show that the dopants cause it.", "r²SCAN+rVV10": -2.019, "r²SCAN": -1.971, "PBEsol": -1.826, "LDA": -1.975, "one-shot HSE06": -1.938}, {"member": "1 Be for Zr and 1 O vacancy", "note": "Its record lists doubts.", "r²SCAN+rVV10": -0.635, "r²SCAN": -0.6, "PBEsol": -0.445, "LDA": -0.476, "one-shot HSE06": -0.571}, {"member": "1 Ca for Zr and 1 O vacancy", "note": "Its record lists doubts. With the dopants in the middle, the bonds of a face's layer change by 0.39 Å, though the film passes our mark, so the values that count from it include that rearrangement.", "r²SCAN+rVV10": -0.704, "r²SCAN": -0.646, "PBEsol": -0.603, "LDA": -0.656, "one-shot HSE06": -0.649}, {"member": "1 Mg for Zr and 1 O vacancy", "note": "Its record lists doubts. With the dopants in the middle, the bonds of a face's layer change by 0.38 Å, though the film passes our mark, so the values that count from it include that rearrangement.", "r²SCAN+rVV10": -0.063, "r²SCAN": -0.02, "PBEsol": 0.007, "LDA": -0.028, "one-shot HSE06": -0.019}, {"member": "1 Sr for Zr and 1 O vacancy", "note": "Its record lists doubts. With the dopants in the middle, the bonds of a face's layer change by 0.39 Å, though the film passes our mark, so the values that count from it include that rearrangement.", "r²SCAN+rVV10": -1.213, "r²SCAN": -1.136, "PBEsol": -1.072, "LDA": -1.175, "one-shot HSE06": -1.13}, {"member": "1 Zn for Zr and 1 O vacancy", "note": "Its record lists doubts. With the dopants in the middle, the bonds of a face's layer change by 0.38 Å, though the film passes our mark, so the values that count from it include that rearrangement.", "r²SCAN+rVV10": -0.241, "r²SCAN": -0.223, "PBEsol": -0.244, "LDA": -0.283, "one-shot HSE06": -0.217}, {"member": "1 Al for Zr and 1 F for O", "r²SCAN+rVV10": -0.76, "r²SCAN": -0.723, "PBEsol": -0.729, "LDA": -0.794, "one-shot HSE06": -0.768}, {"member": "1 Al for Zr and 1 interstitial H", "note": "Its record lists doubts.", "r²SCAN+rVV10": -1.077, "r²SCAN": -1.043, "PBEsol": -0.975, "LDA": -1.066, "one-shot HSE06": -1.123}, {"member": "1 La for Zr and 1 F for O", "r²SCAN+rVV10": -1.682, "r²SCAN": -1.614, "PBEsol": -1.538, "LDA": -1.62, "one-shot HSE06": -1.574}, {"member": "1 La for Zr and 1 interstitial H", "note": "Its record lists doubts.", "r²SCAN+rVV10": -2.22, "r²SCAN": -2.129, "PBEsol": -1.953, "LDA": -2.103, "one-shot HSE06": -2.109}, {"member": "1 Y for Zr and 1 interstitial H", "note": "Its record lists doubts.", "r²SCAN+rVV10": -1.717, "r²SCAN": -1.639, "PBEsol": -1.478, "LDA": -1.546, "one-shot HSE06": -1.58}, {"member": "2 Al for Zr and 1 O vacancy", "note": "Its record lists doubts.", "r²SCAN+rVV10": -0.139, "r²SCAN": -0.13, "PBEsol": -0.045, "LDA": -0.039, "one-shot HSE06": -0.11}, {"member": "2 Dy for Zr and 1 O vacancy", "note": "Its record lists doubts.", "r²SCAN+rVV10": -0.068, "r²SCAN": -0.061, "PBEsol": -0.027, "LDA": -0.018, "one-shot HSE06": -0.065}, {"member": "2 Ga for Zr and 1 O vacancy", "note": "Its record lists doubts.", "r²SCAN+rVV10": -0.219, "r²SCAN": -0.236, "PBEsol": -0.199, "LDA": -0.187, "one-shot HSE06": -0.259}, {"member": "2 Gd for Zr and 1 O vacancy", "note": "Its record lists doubts.", "r²SCAN+rVV10": -0.145, "r²SCAN": -0.128, "PBEsol": -0.096, "LDA": -0.109, "one-shot HSE06": -0.131}, {"member": "2 In for Zr and 1 O vacancy", "note": "Its record lists doubts. With the dopants in the middle, the bonds of a face's layer change by 0.38 Å, though the film passes our mark, so the values that count from it include that rearrangement.", "r²SCAN+rVV10": -0.149, "r²SCAN": -0.146, "PBEsol": -0.184, "LDA": -0.19, "one-shot HSE06": -0.17}, {"member": "2 La for Zr and 1 O vacancy", "note": "Its record lists doubts. With the dopants in the middle, the bonds of a face's layer change by 0.38 Å, though the film passes our mark, so the values that count from it include that rearrangement.", "r²SCAN+rVV10": -0.654, "r²SCAN": -0.631, "PBEsol": -0.576, "LDA": -0.634, "one-shot HSE06": -0.649}, {"member": "2 Lu for Zr and 1 O vacancy", "note": "Its record lists doubts.", "r²SCAN+rVV10": 0.05, "r²SCAN": 0.058, "PBEsol": 0.08, "LDA": 0.089, "one-shot HSE06": 0.047}, {"member": "2 Nd for Zr and 1 O vacancy", "note": "Its record lists doubts. With the dopants in the middle, the bonds of a face's layer change by 0.37 Å, though the film passes our mark, so the values that count from it include that rearrangement.", "r²SCAN+rVV10": -0.402, "r²SCAN": -0.377, "PBEsol": -0.342, "LDA": -0.386, "one-shot HSE06": -0.365}, {"member": "2 Sc for Zr and 1 O vacancy", "note": "Its record lists doubts. With the dopants in the middle, the bonds of a face's layer change by 0.38 Å, though the film passes our mark, so the values that count from it include that rearrangement.", "r²SCAN+rVV10": -0.038, "r²SCAN": -0.024, "PBEsol": -0.018, "LDA": -0.019, "one-shot HSE06": -0.008}, {"member": "2 Sm for Zr and 1 O vacancy", "note": "Its record lists doubts.", "r²SCAN+rVV10": -0.217, "r²SCAN": -0.207, "PBEsol": -0.171, "LDA": -0.18, "one-shot HSE06": -0.215}, {"member": "2 Y for Zr and 1 O vacancy", "note": "Its record lists doubts.", "r²SCAN+rVV10": -0.102, "r²SCAN": -0.088, "PBEsol": -0.06, "LDA": -0.057, "one-shot HSE06": -0.091}, {"member": "1 Ce for Zr", "r²SCAN+rVV10": -0.978, "r²SCAN": -0.967, "PBEsol": -0.894, "LDA": -0.946, "one-shot HSE06": -0.882}, {"member": "1 Ge for Zr", "r²SCAN+rVV10": 0.094, "r²SCAN": 0.085, "PBEsol": 0.068, "LDA": 0.064, "one-shot HSE06": 0.08}, {"member": "1 Hf for Zr", "r²SCAN+rVV10": 0.119, "r²SCAN": 0.112, "PBEsol": 0.086, "LDA": 0.083, "one-shot HSE06": 0.087}, {"member": "1 Si for Zr", "r²SCAN+rVV10": 0.021, "r²SCAN": 0.023, "PBEsol": 0.064, "LDA": 0.085, "one-shot HSE06": 0.031}, {"member": "1 Sn for Zr", "r²SCAN+rVV10": -0.062, "r²SCAN": -0.056, "PBEsol": -0.116, "LDA": -0.146, "one-shot HSE06": -0.072}, {"member": "1 Ti for Zr", "r²SCAN+rVV10": 0.102, "r²SCAN": 0.056, "PBEsol": 0.079, "LDA": 0.228, "one-shot HSE06": 0.022}, {"member": "1 Nb for Zr and 1 N for O", "r²SCAN+rVV10": -0.123, "r²SCAN": -0.131, "PBEsol": -0.122, "LDA": -0.124, "one-shot HSE06": -0.117}, {"member": "1 Ta for Zr and 1 N for O", "r²SCAN+rVV10": -0.083, "r²SCAN": -0.053, "PBEsol": -0.091, "LDA": -0.19, "one-shot HSE06": 0.013}], "agreement": {"margin": 0.03, "all methods": {"on_each_member's_sign": {"agree": 26, "disagree": 0, "too_close_to_tell": 6}, "on_each_pair's_order": {"agree": 431, "disagree": 16, "too_close_to_tell": 49}}, "r²SCAN against r²SCAN+rVV10": {"on_each_member's_sign": {"agree": 29, "disagree": 0, "too_close_to_tell": 3}, "on_each_pair's_order": {"agree": 460, "disagree": 0, "too_close_to_tell": 36}, "mean_difference": 0.0238, "mean_absolute_difference_as_percent_of_the_mean_size": 5.6, "mean_absolute_difference_in_changes_between_members_as_percent_of_their_mean_size": 5.3}, "PBEsol against r²SCAN+rVV10": {"on_each_member's_sign": {"agree": 28, "disagree": 0, "too_close_to_tell": 4}, "on_each_pair's_order": {"agree": 446, "disagree": 4, "too_close_to_tell": 46}, "mean_difference": 0.0592, "mean_absolute_difference_as_percent_of_the_mean_size": 13.5, "mean_absolute_difference_in_changes_between_members_as_percent_of_their_mean_size": 12.9}, "LDA against r²SCAN+rVV10": {"on_each_member's_sign": {"agree": 28, "disagree": 0, "too_close_to_tell": 4}, "on_each_pair's_order": {"agree": 441, "disagree": 7, "too_close_to_tell": 48}, "mean_difference": 0.0248, "mean_absolute_difference_as_percent_of_the_mean_size": 11.1, "mean_absolute_difference_in_changes_between_members_as_percent_of_their_mean_size": 11.2}, "one-shot HSE06 against r²SCAN+rVV10": {"on_each_member's_sign": {"agree": 27, "disagree": 0, "too_close_to_tell": 5}, "on_each_pair's_order": {"agree": 452, "disagree": 0, "too_close_to_tell": 44}, "mean_difference": 0.0277, "mean_absolute_difference_as_percent_of_the_mean_size": 8.2, "mean_absolute_difference_in_changes_between_members_as_percent_of_their_mean_size": 8.6}}}, {"quantity": "the change in the top's vacuum level over the bottom's, with the dopants in the top layer, in eV", "methods_and_checks": ["Single points, in VASP unless another code is named, on r²SCAN+rVV10 structures that the learned potential PET-MAD searched, at 0 K with static nuclei. One-shot HSE06 is HSE06's energy and levels on r²SCAN+rVV10's orbitals, without self-consistency. Each member is in the lowest form that was found to keep its phase and its dopants' depth, and their sites in those needn't be alike. It hasn't been checked against measurements. A search with twice the effort, from another seed, found a lower form, by over 0.05 eV a cell, in 3 of 35 of the dopants' depths that keep their phase. The largest gain was 1.05 eV a cell, or 70% of their mean solution energy. A doped film often has several nearly tied forms, and which is lowest can change the vacuum's step by 1 eV, or as much as its whole size."], "members": [{"member": "1 N for O and 1 F for O", "r²SCAN+rVV10": -0.25, "r²SCAN": -0.24, "PBEsol": -0.22, "LDA": -0.21}, {"member": "2 N for O and 1 O vacancy", "note": "Its record lists doubts. With the dopants in the middle, the bonds of a face's layer change by 0.38 Å, though the film passes our mark, so the values that count from it include that rearrangement.", "r²SCAN+rVV10": -0.58, "r²SCAN": -0.58, "PBEsol": -0.55, "LDA": -0.56}, {"member": "1 Ba for Zr and 1 O vacancy", "note": "The film leaves its phase with the dopants in the middle, so no value here counts from that. The undoped film may have such a lower form too, whether or not its own record has found one, so this doesn't show that the dopants cause it.", "r²SCAN+rVV10": -1.24, "r²SCAN": -1.24, "PBEsol": -1.21, "LDA": -1.22}, {"member": "1 Be for Zr and 1 O vacancy", "note": "Its record lists doubts.", "r²SCAN+rVV10": -0.09, "r²SCAN": -0.09, "PBEsol": -0.12, "LDA": -0.11}, {"member": "1 Ca for Zr and 1 O vacancy", "note": "Its record lists doubts. With the dopants in the middle, the bonds of a face's layer change by 0.39 Å, though the film passes our mark, so the values that count from it include that rearrangement.", "r²SCAN+rVV10": -0.53, "r²SCAN": -0.53, "PBEsol": -0.54, "LDA": -0.53}, {"member": "1 Mg for Zr and 1 O vacancy", "note": "Its record lists doubts. With the dopants in the middle, the bonds of a face's layer change by 0.38 Å, though the film passes our mark, so the values that count from it include that rearrangement.", "r²SCAN+rVV10": -0.22, "r²SCAN": -0.21, "PBEsol": -0.24, "LDA": -0.24}, {"member": "1 Sr for Zr and 1 O vacancy", "note": "Its record lists doubts. With the dopants in the middle, the bonds of a face's layer change by 0.39 Å, though the film passes our mark, so the values that count from it include that rearrangement.", "r²SCAN+rVV10": -0.79, "r²SCAN": -0.79, "PBEsol": -0.78, "LDA": -0.78}, {"member": "1 Zn for Zr and 1 O vacancy", "note": "Its record lists doubts. With the dopants in the middle, the bonds of a face's layer change by 0.38 Å, though the film passes our mark, so the values that count from it include that rearrangement.", "r²SCAN+rVV10": 0.0, "r²SCAN": 0.01, "PBEsol": -0.01, "LDA": 0.0}, {"member": "1 Al for Zr and 1 F for O", "r²SCAN+rVV10": 0.11, "r²SCAN": 0.11, "PBEsol": 0.1, "LDA": 0.1}, {"member": "1 Al for Zr and 1 interstitial H", "note": "Its record lists doubts.", "r²SCAN+rVV10": -0.45, "r²SCAN": -0.45, "PBEsol": -0.46, "LDA": -0.48}, {"member": "1 La for Zr and 1 F for O", "r²SCAN+rVV10": -0.42, "r²SCAN": -0.42, "PBEsol": -0.41, "LDA": -0.41}, {"member": "1 La for Zr and 1 interstitial H", "note": "Its record lists doubts.", "r²SCAN+rVV10": -1.17, "r²SCAN": -1.17, "PBEsol": -1.15, "LDA": -1.18}, {"member": "1 Y for Zr and 1 interstitial H", "note": "Its record lists doubts.", "r²SCAN+rVV10": -1.27, "r²SCAN": -1.27, "PBEsol": -1.24, "LDA": -1.26}, {"member": "2 Al for Zr and 1 O vacancy", "note": "Its record lists doubts.", "r²SCAN+rVV10": 0.08, "r²SCAN": 0.08, "PBEsol": 0.06, "LDA": 0.06}, {"member": "2 Dy for Zr and 1 O vacancy", "note": "Its record lists doubts.", "r²SCAN+rVV10": -0.45, "r²SCAN": -0.45, "PBEsol": -0.46, "LDA": -0.46}, {"member": "2 Ga for Zr and 1 O vacancy", "note": "Its record lists doubts.", "r²SCAN+rVV10": 0.14, "r²SCAN": 0.14, "PBEsol": 0.13, "LDA": 0.13}, {"member": "2 Gd for Zr and 1 O vacancy", "note": "Its record lists doubts.", "r²SCAN+rVV10": -0.13, "r²SCAN": -0.13, "PBEsol": -0.16, "LDA": -0.15}, {"member": "2 In for Zr and 1 O vacancy", "note": "Its record lists doubts. With the dopants in the middle, the bonds of a face's layer change by 0.38 Å, though the film passes our mark, so the values that count from it include that rearrangement.", "r²SCAN+rVV10": -0.09, "r²SCAN": -0.09, "PBEsol": -0.09, "LDA": -0.08}, {"member": "2 La for Zr and 1 O vacancy", "note": "Its record lists doubts. With the dopants in the middle, the bonds of a face's layer change by 0.38 Å, though the film passes our mark, so the values that count from it include that rearrangement.", "r²SCAN+rVV10": -0.43, "r²SCAN": -0.43, "PBEsol": -0.44, "LDA": -0.44}, {"member": "2 Lu for Zr and 1 O vacancy", "note": "Its record lists doubts.", "r²SCAN+rVV10": -0.3, "r²SCAN": -0.3, "PBEsol": -0.33, "LDA": -0.32}, {"member": "2 Nd for Zr and 1 O vacancy", "note": "Its record lists doubts. With the dopants in the middle, the bonds of a face's layer change by 0.37 Å, though the film passes our mark, so the values that count from it include that rearrangement.", "r²SCAN+rVV10": -0.25, "r²SCAN": -0.25, "PBEsol": -0.28, "LDA": -0.28}, {"member": "2 Sc for Zr and 1 O vacancy", "note": "Its record lists doubts. With the dopants in the middle, the bonds of a face's layer change by 0.38 Å, though the film passes our mark, so the values that count from it include that rearrangement.", "r²SCAN+rVV10": -0.21, "r²SCAN": -0.2, "PBEsol": -0.22, "LDA": -0.21}, {"member": "2 Sm for Zr and 1 O vacancy", "note": "Its record lists doubts.", "r²SCAN+rVV10": -0.59, "r²SCAN": -0.59, "PBEsol": -0.59, "LDA": -0.59}, {"member": "2 Y for Zr and 1 O vacancy", "note": "Its record lists doubts.", "r²SCAN+rVV10": -0.49, "r²SCAN": -0.49, "PBEsol": -0.49, "LDA": -0.49}, {"member": "1 Ce for Zr", "r²SCAN+rVV10": -0.35, "r²SCAN": -0.35, "PBEsol": -0.33, "LDA": -0.33}, {"member": "1 Ge for Zr", "r²SCAN+rVV10": 0.01, "r²SCAN": 0.01, "PBEsol": 0.0, "LDA": 0.0}, {"member": "1 Hf for Zr", "r²SCAN+rVV10": 0.05, "r²SCAN": 0.04, "PBEsol": 0.04, "LDA": 0.04}, {"member": "1 Si for Zr", "r²SCAN+rVV10": 0.8, "r²SCAN": 0.81, "PBEsol": 0.71, "LDA": 0.72}, {"member": "1 Sn for Zr", "r²SCAN+rVV10": -0.01, "r²SCAN": -0.01, "PBEsol": -0.01, "LDA": -0.01}, {"member": "1 Ti for Zr", "r²SCAN+rVV10": -0.11, "r²SCAN": -0.1, "PBEsol": -0.1, "LDA": -0.1}, {"member": "1 Nb for Zr and 1 N for O", "r²SCAN+rVV10": -0.11, "r²SCAN": -0.11, "PBEsol": -0.1, "LDA": -0.1}, {"member": "1 Ta for Zr and 1 N for O", "r²SCAN+rVV10": -0.1, "r²SCAN": -0.1, "PBEsol": -0.09, "LDA": -0.09}], "agreement": {"margin": 0.05, "all methods": {"on_each_member's_sign": {"agree": 28, "disagree": 0, "too_close_to_tell": 4}, "on_each_pair's_order": {"agree": 446, "disagree": 0, "too_close_to_tell": 50}}, "r²SCAN against r²SCAN+rVV10": {"on_each_member's_sign": {"agree": 28, "disagree": 0, "too_close_to_tell": 4}, "on_each_pair's_order": {"agree": 451, "disagree": 0, "too_close_to_tell": 45}, "mean_difference": 0.00156, "mean_absolute_difference_as_percent_of_the_mean_size": 0.6, "mean_absolute_difference_in_changes_between_members_as_percent_of_their_mean_size": 0.8}, "PBEsol against r²SCAN+rVV10": {"on_each_member's_sign": {"agree": 28, "disagree": 0, "too_close_to_tell": 4}, "on_each_pair's_order": {"agree": 448, "disagree": 0, "too_close_to_tell": 48}, "mean_difference": -0.00438, "mean_absolute_difference_as_percent_of_the_mean_size": 4.7, "mean_absolute_difference_in_changes_between_members_as_percent_of_their_mean_size": 5.6}, "LDA against r²SCAN+rVV10": {"on_each_member's_sign": {"agree": 28, "disagree": 0, "too_close_to_tell": 4}, "on_each_pair's_order": {"agree": 447, "disagree": 0, "too_close_to_tell": 49}, "mean_difference": -0.00438, "mean_absolute_difference_as_percent_of_the_mean_size": 4.1, "mean_absolute_difference_in_changes_between_members_as_percent_of_their_mean_size": 4.9}}}, {"quantity": "the solution energy in the middle, against the dopants' and the host's own compounds, in eV for each atom of the first-named dopant", "methods_and_checks": ["Single points, in VASP unless another code is named, on r²SCAN+rVV10 structures that the learned potential PET-MAD searched, at 0 K with static nuclei. One-shot HSE06 is HSE06's energy and levels on r²SCAN+rVV10's orbitals, without self-consistency. Each member is in the lowest form that was found to keep its phase and its dopants' depth, and their sites in those needn't be alike. r²SCAN+rVV10's segregation energies, against 4 estimated from annealed surfaces (Y in ZrO2 and Al2O3, Ca in MgO and Mg in Al2O3): 143% off on average (our mark is 50%), and 3 are too large in size; 4 of 4 have the right sign. This missed our marks. Their trends across dopants, and the solution energies, are unchecked. A search with twice the effort, from another seed, found a lower form, by over 0.05 eV a cell, in 3 of 35 of the dopants' depths that keep their phase. The largest gain was 1.05 eV a cell, or 70% of their mean solution energy."], "members": [{"member": "1 Ba for Zr and 1 O vacancy", "note": "The film leaves its phase with the dopants in the middle, so no value here counts from that. The undoped film may have such a lower form too, whether or not its own record has found one, so this doesn't show that the dopants cause it."}, {"member": "1 Be for Zr and 1 O vacancy", "note": "Its record lists doubts.", "r²SCAN+rVV10": 2.735, "r²SCAN": 2.511, "PBEsol": 2.403, "LDA": 2.79, "one-shot HSE06": 2.409}, {"member": "1 Ca for Zr and 1 O vacancy", "note": "Its record lists doubts. With the dopants in the middle, the bonds of a face's layer change by 0.39 Å, though the film passes our mark, so the values that count from it include that rearrangement.", "r²SCAN+rVV10": 0.237, "r²SCAN": 0.091, "PBEsol": 0.083, "LDA": 0.258, "one-shot HSE06": -0.043}, {"member": "1 Mg for Zr and 1 O vacancy", "note": "Its record lists doubts. With the dopants in the middle, the bonds of a face's layer change by 0.38 Å, though the film passes our mark, so the values that count from it include that rearrangement.", "r²SCAN+rVV10": 1.399, "r²SCAN": 1.221, "PBEsol": 1.118, "LDA": 1.42, "one-shot HSE06": 1.07}, {"member": "1 Sr for Zr and 1 O vacancy", "note": "Its record lists doubts. With the dopants in the middle, the bonds of a face's layer change by 0.39 Å, though the film passes our mark, so the values that count from it include that rearrangement.", "r²SCAN+rVV10": 0.267, "r²SCAN": 0.116, "PBEsol": 0.068, "LDA": 0.223, "one-shot HSE06": -0.027}, {"member": "1 Zn for Zr and 1 O vacancy", "note": "Its record lists doubts. With the dopants in the middle, the bonds of a face's layer change by 0.38 Å, though the film passes our mark, so the values that count from it include that rearrangement.", "r²SCAN+rVV10": 1.778, "r²SCAN": 1.645, "PBEsol": 1.636, "LDA": 1.928, "one-shot HSE06": 1.544}, {"member": "2 Al for Zr and 1 O vacancy", "note": "Its record lists doubts.", "r²SCAN+rVV10": 1.32, "r²SCAN": 1.221, "PBEsol": 1.141, "LDA": 1.279, "one-shot HSE06": 1.156}, {"member": "2 Dy for Zr and 1 O vacancy", "note": "Its record lists doubts.", "r²SCAN+rVV10": -0.127, "r²SCAN": -0.14, "PBEsol": -0.204, "LDA": -0.218, "one-shot HSE06": -0.198}, {"member": "2 Ga for Zr and 1 O vacancy", "note": "Its record lists doubts.", "r²SCAN+rVV10": 1.021, "r²SCAN": 0.963, "PBEsol": 0.833, "LDA": 0.903, "one-shot HSE06": 0.92}, {"member": "2 Gd for Zr and 1 O vacancy", "note": "Its record lists doubts.", "r²SCAN+rVV10": -0.156, "r²SCAN": -0.166, "PBEsol": -0.233, "LDA": -0.256, "one-shot HSE06": -0.223}, {"member": "2 In for Zr and 1 O vacancy", "note": "Its record lists doubts. With the dopants in the middle, the bonds of a face's layer change by 0.38 Å, though the film passes our mark, so the values that count from it include that rearrangement.", "r²SCAN+rVV10": 0.716, "r²SCAN": 0.664, "PBEsol": 0.676, "LDA": 0.78, "one-shot HSE06": 0.624}, {"member": "2 La for Zr and 1 O vacancy", "note": "Its record lists doubts. With the dopants in the middle, the bonds of a face's layer change by 0.38 Å, though the film passes our mark, so the values that count from it include that rearrangement.", "r²SCAN+rVV10": 0.147, "r²SCAN": 0.112, "PBEsol": -0.023, "LDA": -0.051, "one-shot HSE06": -0.01}, {"member": "2 Lu for Zr and 1 O vacancy", "note": "Its record lists doubts.", "r²SCAN+rVV10": 0.035, "r²SCAN": 0.011, "PBEsol": -0.05, "LDA": -0.026, "one-shot HSE06": -0.064}, {"member": "2 Nd for Zr and 1 O vacancy", "note": "Its record lists doubts. With the dopants in the middle, the bonds of a face's layer change by 0.37 Å, though the film passes our mark, so the values that count from it include that rearrangement.", "r²SCAN+rVV10": -0.014, "r²SCAN": -0.053, "PBEsol": -0.135, "LDA": -0.148, "one-shot HSE06": -0.182}, {"member": "2 Sc for Zr and 1 O vacancy", "note": "Its record lists doubts. With the dopants in the middle, the bonds of a face's layer change by 0.38 Å, though the film passes our mark, so the values that count from it include that rearrangement.", "r²SCAN+rVV10": 0.521, "r²SCAN": 0.466, "PBEsol": 0.449, "LDA": 0.555, "one-shot HSE06": 0.421}, {"member": "2 Sm for Zr and 1 O vacancy", "note": "Its record lists doubts.", "r²SCAN+rVV10": -0.134, "r²SCAN": -0.142, "PBEsol": -0.225, "LDA": -0.261, "one-shot HSE06": -0.219}, {"member": "2 Y for Zr and 1 O vacancy", "note": "Its record lists doubts.", "r²SCAN+rVV10": -0.106, "r²SCAN": -0.124, "PBEsol": -0.169, "LDA": -0.178, "one-shot HSE06": -0.179}, {"member": "1 Ce for Zr", "r²SCAN+rVV10": 0.364, "r²SCAN": 0.354, "PBEsol": 0.285, "LDA": 0.287, "one-shot HSE06": 0.275}, {"member": "1 Ge for Zr", "r²SCAN+rVV10": 0.299, "r²SCAN": 0.25, "PBEsol": 0.161, "LDA": 0.287, "one-shot HSE06": 0.226}, {"member": "1 Hf for Zr", "r²SCAN+rVV10": 0.074, "r²SCAN": 0.069, "PBEsol": 0.062, "LDA": 0.08, "one-shot HSE06": 0.063}, {"member": "1 Si for Zr", "r²SCAN+rVV10": 0.875, "r²SCAN": 0.965, "PBEsol": 0.791, "LDA": 0.726, "one-shot HSE06": 1.106}, {"member": "1 Sn for Zr", "r²SCAN+rVV10": 0.444, "r²SCAN": 0.455, "PBEsol": 0.345, "LDA": 0.359, "one-shot HSE06": 0.481}, {"member": "1 Ti for Zr", "r²SCAN+rVV10": 0.291, "r²SCAN": 0.275, "PBEsol": 0.231, "LDA": 0.28, "one-shot HSE06": 0.301}, {"member": "1 Nb for Zr and 1 N for O", "r²SCAN+rVV10": 0.583, "r²SCAN": 0.547, "PBEsol": 0.618, "LDA": 0.705, "one-shot HSE06": 0.594}, {"member": "1 Ta for Zr and 1 N for O", "r²SCAN+rVV10": 0.667, "r²SCAN": 0.628, "PBEsol": 0.676, "LDA": 0.76, "one-shot HSE06": 0.675}], "agreement": {"margin": 0.03, "all methods": {"on_each_member's_sign": {"agree": 19, "disagree": 3, "too_close_to_tell": 2}, "on_each_pair's_order": {"agree": 245, "disagree": 11, "too_close_to_tell": 20}}, "r²SCAN against r²SCAN+rVV10": {"on_each_member's_sign": {"agree": 22, "disagree": 0, "too_close_to_tell": 2}, "on_each_pair's_order": {"agree": 262, "disagree": 0, "too_close_to_tell": 14}, "mean_difference": -0.054, "mean_absolute_difference_as_percent_of_the_mean_size": 10.5, "mean_absolute_difference_in_changes_between_members_as_percent_of_their_mean_size": 10.2}, "PBEsol against r²SCAN+rVV10": {"on_each_member's_sign": {"agree": 21, "disagree": 1, "too_close_to_tell": 2}, "on_each_pair's_order": {"agree": 262, "disagree": 1, "too_close_to_tell": 13}, "mean_difference": -0.112, "mean_absolute_difference_as_percent_of_the_mean_size": 19.5, "mean_absolute_difference_in_changes_between_members_as_percent_of_their_mean_size": 12.8}, "LDA against r²SCAN+rVV10": {"on_each_member's_sign": {"agree": 21, "disagree": 1, "too_close_to_tell": 2}, "on_each_pair's_order": {"agree": 256, "disagree": 3, "too_close_to_tell": 17}, "mean_difference": -0.0314, "mean_absolute_difference_as_percent_of_the_mean_size": 13.2, "mean_absolute_difference_in_changes_between_members_as_percent_of_their_mean_size": 14.2}, "one-shot HSE06 against r²SCAN+rVV10": {"on_each_member's_sign": {"agree": 19, "disagree": 2, "too_close_to_tell": 3}, "on_each_pair's_order": {"agree": 253, "disagree": 9, "too_close_to_tell": 14}, "mean_difference": -0.105, "mean_absolute_difference_as_percent_of_the_mean_size": 21.7, "mean_absolute_difference_in_changes_between_members_as_percent_of_their_mean_size": 19.3}}}, {"quantity": "the solution energy in the top layer, against the dopants' and the host's own compounds, in eV for each atom of the first-named dopant", "methods_and_checks": ["Single points, in VASP unless another code is named, on r²SCAN+rVV10 structures that the learned potential PET-MAD searched, at 0 K with static nuclei. One-shot HSE06 is HSE06's energy and levels on r²SCAN+rVV10's orbitals, without self-consistency. Each member is in the lowest form that was found to keep its phase and its dopants' depth, and their sites in those needn't be alike. r²SCAN+rVV10's segregation energies, against 4 estimated from annealed surfaces (Y in ZrO2 and Al2O3, Ca in MgO and Mg in Al2O3): 143% off on average (our mark is 50%), and 3 are too large in size; 4 of 4 have the right sign. This missed our marks. Their trends across dopants, and the solution energies, are unchecked. A search with twice the effort, from another seed, found a lower form, by over 0.05 eV a cell, in 3 of 35 of the dopants' depths that keep their phase. The largest gain was 1.05 eV a cell, or 70% of their mean solution energy."], "members": [{"member": "1 Ba for Zr and 1 O vacancy", "note": "The film leaves its phase with the dopants in the middle, so no value here counts from that. The undoped film may have such a lower form too, whether or not its own record has found one, so this doesn't show that the dopants cause it.", "r²SCAN+rVV10": -1.755, "r²SCAN": -1.78, "PBEsol": -1.838, "LDA": -1.939, "one-shot HSE06": -1.942}, {"member": "1 Be for Zr and 1 O vacancy", "note": "Its record lists doubts.", "r²SCAN+rVV10": 1.173, "r²SCAN": 1.025, "PBEsol": 1.015, "LDA": 1.209, "one-shot HSE06": 0.84}, {"member": "1 Ca for Zr and 1 O vacancy", "note": "Its record lists doubts. With the dopants in the middle, the bonds of a face's layer change by 0.39 Å, though the film passes our mark, so the values that count from it include that rearrangement.", "r²SCAN+rVV10": -1.303, "r²SCAN": -1.374, "PBEsol": -1.316, "LDA": -1.236, "one-shot HSE06": -1.524}, {"member": "1 Mg for Zr and 1 O vacancy", "note": "Its record lists doubts. With the dopants in the middle, the bonds of a face's layer change by 0.38 Å, though the film passes our mark, so the values that count from it include that rearrangement.", "r²SCAN+rVV10": 0.303, "r²SCAN": 0.188, "PBEsol": 0.149, "LDA": 0.353, "one-shot HSE06": 0.024}, {"member": "1 Sr for Zr and 1 O vacancy", "note": "Its record lists doubts. With the dopants in the middle, the bonds of a face's layer change by 0.39 Å, though the film passes our mark, so the values that count from it include that rearrangement.", "r²SCAN+rVV10": -1.722, "r²SCAN": -1.767, "PBEsol": -1.745, "LDA": -1.77, "one-shot HSE06": -1.907}, {"member": "1 Zn for Zr and 1 O vacancy", "note": "Its record lists doubts. With the dopants in the middle, the bonds of a face's layer change by 0.38 Å, though the film passes our mark, so the values that count from it include that rearrangement.", "r²SCAN+rVV10": 0.44, "r²SCAN": 0.344, "PBEsol": 0.344, "LDA": 0.529, "one-shot HSE06": 0.22}, {"member": "2 Al for Zr and 1 O vacancy", "note": "Its record lists doubts.", "r²SCAN+rVV10": 0.65, "r²SCAN": 0.558, "PBEsol": 0.593, "LDA": 0.772, "one-shot HSE06": 0.479}, {"member": "2 Dy for Zr and 1 O vacancy", "note": "Its record lists doubts.", "r²SCAN+rVV10": -0.638, "r²SCAN": -0.645, "PBEsol": -0.636, "LDA": -0.641, "one-shot HSE06": -0.702}, {"member": "2 Ga for Zr and 1 O vacancy", "note": "Its record lists doubts.", "r²SCAN+rVV10": 0.396, "r²SCAN": 0.322, "PBEsol": 0.304, "LDA": 0.437, "one-shot HSE06": 0.253}, {"member": "2 Gd for Zr and 1 O vacancy", "note": "Its record lists doubts.", "r²SCAN+rVV10": -0.738, "r²SCAN": -0.732, "PBEsol": -0.727, "LDA": -0.762, "one-shot HSE06": -0.786}, {"member": "2 In for Zr and 1 O vacancy", "note": "Its record lists doubts. With the dopants in the middle, the bonds of a face's layer change by 0.38 Å, though the film passes our mark, so the values that count from it include that rearrangement.", "r²SCAN+rVV10": 0.139, "r²SCAN": 0.095, "PBEsol": 0.091, "LDA": 0.173, "one-shot HSE06": 0.03}, {"member": "2 La for Zr and 1 O vacancy", "note": "Its record lists doubts. With the dopants in the middle, the bonds of a face's layer change by 0.38 Å, though the film passes our mark, so the values that count from it include that rearrangement.", "r²SCAN+rVV10": -0.921, "r²SCAN": -0.936, "PBEsol": -0.981, "LDA": -1.052, "one-shot HSE06": -1.067}, {"member": "2 Lu for Zr and 1 O vacancy", "note": "Its record lists doubts.", "r²SCAN+rVV10": -0.365, "r²SCAN": -0.383, "PBEsol": -0.387, "LDA": -0.35, "one-shot HSE06": -0.466}, {"member": "2 Nd for Zr and 1 O vacancy", "note": "Its record lists doubts. With the dopants in the middle, the bonds of a face's layer change by 0.37 Å, though the film passes our mark, so the values that count from it include that rearrangement.", "r²SCAN+rVV10": -0.867, "r²SCAN": -0.887, "PBEsol": -0.898, "LDA": -0.942, "one-shot HSE06": -1.008}, {"member": "2 Sc for Zr and 1 O vacancy", "note": "Its record lists doubts. With the dopants in the middle, the bonds of a face's layer change by 0.38 Å, though the film passes our mark, so the values that count from it include that rearrangement.", "r²SCAN+rVV10": 0.009, "r²SCAN": -0.026, "PBEsol": -0.016, "LDA": 0.072, "one-shot HSE06": -0.058}, {"member": "2 Sm for Zr and 1 O vacancy", "note": "Its record lists doubts.", "r²SCAN+rVV10": -0.784, "r²SCAN": -0.78, "PBEsol": -0.779, "LDA": -0.82, "one-shot HSE06": -0.85}, {"member": "2 Y for Zr and 1 O vacancy", "note": "Its record lists doubts.", "r²SCAN+rVV10": -0.649, "r²SCAN": -0.652, "PBEsol": -0.632, "LDA": -0.64, "one-shot HSE06": -0.707}, {"member": "1 Ce for Zr", "r²SCAN+rVV10": -0.639, "r²SCAN": -0.651, "PBEsol": -0.656, "LDA": -0.686, "one-shot HSE06": -0.656}, {"member": "1 Ge for Zr", "r²SCAN+rVV10": 0.313, "r²SCAN": 0.256, "PBEsol": 0.18, "LDA": 0.298, "one-shot HSE06": 0.237}, {"member": "1 Hf for Zr", "r²SCAN+rVV10": 0.185, "r²SCAN": 0.173, "PBEsol": 0.14, "LDA": 0.151, "one-shot HSE06": 0.142}, {"member": "1 Si for Zr", "r²SCAN+rVV10": 0.755, "r²SCAN": 0.813, "PBEsol": 0.704, "LDA": 0.721, "one-shot HSE06": 0.892}, {"member": "1 Sn for Zr", "r²SCAN+rVV10": 0.352, "r²SCAN": 0.363, "PBEsol": 0.199, "LDA": 0.18, "one-shot HSE06": 0.35}, {"member": "1 Ti for Zr", "r²SCAN+rVV10": 0.287, "r²SCAN": 0.214, "PBEsol": 0.19, "LDA": 0.387, "one-shot HSE06": 0.169}, {"member": "1 Nb for Zr and 1 N for O", "r²SCAN+rVV10": 0.346, "r²SCAN": 0.29, "PBEsol": 0.341, "LDA": 0.43, "one-shot HSE06": 0.296}, {"member": "1 Ta for Zr and 1 N for O", "r²SCAN+rVV10": 0.435, "r²SCAN": 0.367, "PBEsol": 0.401, "LDA": 0.489, "one-shot HSE06": 0.372}], "agreement": {"margin": 0.03, "all methods": {"on_each_member's_sign": {"agree": 22, "disagree": 1, "too_close_to_tell": 2}, "on_each_pair's_order": {"agree": 272, "disagree": 17, "too_close_to_tell": 11}}, "r²SCAN against r²SCAN+rVV10": {"on_each_member's_sign": {"agree": 24, "disagree": 0, "too_close_to_tell": 1}, "on_each_pair's_order": {"agree": 286, "disagree": 1, "too_close_to_tell": 13}, "mean_difference": -0.0403, "mean_absolute_difference_as_percent_of_the_mean_size": 7.2, "mean_absolute_difference_in_changes_between_members_as_percent_of_their_mean_size": 5.9}, "PBEsol against r²SCAN+rVV10": {"on_each_member's_sign": {"agree": 24, "disagree": 0, "too_close_to_tell": 1}, "on_each_pair's_order": {"agree": 287, "disagree": 1, "too_close_to_tell": 12}, "mean_difference": -0.0545, "mean_absolute_difference_as_percent_of_the_mean_size": 8.9, "mean_absolute_difference_in_changes_between_members_as_percent_of_their_mean_size": 6.9}, "LDA against r²SCAN+rVV10": {"on_each_member's_sign": {"agree": 24, "disagree": 0, "too_close_to_tell": 1}, "on_each_pair's_order": {"agree": 284, "disagree": 4, "too_close_to_tell": 12}, "mean_difference": -0.00156, "mean_absolute_difference_as_percent_of_the_mean_size": 9.7, "mean_absolute_difference_in_changes_between_members_as_percent_of_their_mean_size": 10.2}, "one-shot HSE06 against r²SCAN+rVV10": {"on_each_member's_sign": {"agree": 22, "disagree": 0, "too_close_to_tell": 3}, "on_each_pair's_order": {"agree": 280, "disagree": 7, "too_close_to_tell": 13}, "mean_difference": -0.111, "mean_absolute_difference_as_percent_of_the_mean_size": 18.8, "mean_absolute_difference_in_changes_between_members_as_percent_of_their_mean_size": 12.2}}}, {"quantity": "the solution energy in the middle, against the dopants' and the host's own compounds and free HF and H2O at 0 K, in eV for each atom of the first-named dopant", "methods_and_checks": ["Single points, in VASP unless another code is named, on r²SCAN+rVV10 structures that the learned potential PET-MAD searched, at 0 K with static nuclei. One-shot HSE06 is HSE06's energy and levels on r²SCAN+rVV10's orbitals, without self-consistency. Each member is in the lowest form that was found to keep its phase and its dopants' depth, and their sites in those needn't be alike. r²SCAN+rVV10's segregation energies, against 4 estimated from annealed surfaces (Y in ZrO2 and Al2O3, Ca in MgO and Mg in Al2O3): 143% off on average (our mark is 50%), and 3 are too large in size; 4 of 4 have the right sign. This missed our marks. Their trends across dopants, and the solution energies, are unchecked. A search with twice the effort, from another seed, found a lower form, by over 0.05 eV a cell, in 3 of 35 of the dopants' depths that keep their phase. The largest gain was 1.05 eV a cell, or 70% of their mean solution energy."], "members": [{"member": "1 Al for Zr and 1 F for O", "r²SCAN+rVV10": 0.21, "r²SCAN": 0.14, "PBEsol": 0.234, "LDA": 0.27, "one-shot HSE06": 0.227}, {"member": "1 La for Zr and 1 F for O", "r²SCAN+rVV10": -0.734, "r²SCAN": -0.784, "PBEsol": -0.71, "LDA": -0.78, "one-shot HSE06": -0.757}], "agreement": {"margin": 0.03, "all methods": {"on_each_member's_sign": {"agree": 2, "disagree": 0}, "on_each_pair's_order": {"agree": 1, "disagree": 0}}, "r²SCAN against r²SCAN+rVV10": {"on_each_member's_sign": {"agree": 2, "disagree": 0}, "on_each_pair's_order": {"agree": 1, "disagree": 0}, "mean_difference": -0.06, "mean_absolute_difference_as_percent_of_the_mean_size": 12.7, "mean_absolute_difference_in_changes_between_members_as_percent_of_their_mean_size": 2.1}, "PBEsol against r²SCAN+rVV10": {"on_each_member's_sign": {"agree": 2, "disagree": 0}, "on_each_pair's_order": {"agree": 1, "disagree": 0}, "mean_difference": 0.024, "mean_absolute_difference_as_percent_of_the_mean_size": 5.1, "mean_absolute_difference_in_changes_between_members_as_percent_of_their_mean_size": 0.0}, "LDA against r²SCAN+rVV10": {"on_each_member's_sign": {"agree": 2, "disagree": 0}, "on_each_pair's_order": {"agree": 1, "disagree": 0}, "mean_difference": 0.007, "mean_absolute_difference_as_percent_of_the_mean_size": 11.2, "mean_absolute_difference_in_changes_between_members_as_percent_of_their_mean_size": 11.2}, "one-shot HSE06 against r²SCAN+rVV10": {"on_each_member's_sign": {"agree": 2, "disagree": 0}, "on_each_pair's_order": {"agree": 1, "disagree": 0}, "mean_difference": -0.003, "mean_absolute_difference_as_percent_of_the_mean_size": 4.2, "mean_absolute_difference_in_changes_between_members_as_percent_of_their_mean_size": 4.2}}}, {"quantity": "the solution energy in the top layer, against the dopants' and the host's own compounds and free HF and H2O at 0 K, in eV for each atom of the first-named dopant", "methods_and_checks": ["Single points, in VASP unless another code is named, on r²SCAN+rVV10 structures that the learned potential PET-MAD searched, at 0 K with static nuclei. One-shot HSE06 is HSE06's energy and levels on r²SCAN+rVV10's orbitals, without self-consistency. Each member is in the lowest form that was found to keep its phase and its dopants' depth, and their sites in those needn't be alike. r²SCAN+rVV10's segregation energies, against 4 estimated from annealed surfaces (Y in ZrO2 and Al2O3, Ca in MgO and Mg in Al2O3): 143% off on average (our mark is 50%), and 3 are too large in size; 4 of 4 have the right sign. This missed our marks. Their trends across dopants, and the solution energies, are unchecked. A search with twice the effort, from another seed, found a lower form, by over 0.05 eV a cell, in 3 of 35 of the dopants' depths that keep their phase. The largest gain was 1.05 eV a cell, or 70% of their mean solution energy."], "members": [{"member": "1 Al for Zr and 1 F for O", "r²SCAN+rVV10": -0.808, "r²SCAN": -0.856, "PBEsol": -0.728, "LDA": -0.692, "one-shot HSE06": -0.84}, {"member": "1 La for Zr and 1 F for O", "r²SCAN+rVV10": -2.761, "r²SCAN": -2.728, "PBEsol": -2.655, "LDA": -2.91, "one-shot HSE06": -2.759}], "agreement": {"margin": 0.03, "all methods": {"on_each_member's_sign": {"agree": 2, "disagree": 0}, "on_each_pair's_order": {"agree": 1, "disagree": 0}}, "r²SCAN against r²SCAN+rVV10": {"on_each_member's_sign": {"agree": 2, "disagree": 0}, "on_each_pair's_order": {"agree": 1, "disagree": 0}, "mean_difference": -0.0075, "mean_absolute_difference_as_percent_of_the_mean_size": 2.3, "mean_absolute_difference_in_changes_between_members_as_percent_of_their_mean_size": 4.1}, "PBEsol against r²SCAN+rVV10": {"on_each_member's_sign": {"agree": 2, "disagree": 0}, "on_each_pair's_order": {"agree": 1, "disagree": 0}, "mean_difference": 0.093, "mean_absolute_difference_as_percent_of_the_mean_size": 5.2, "mean_absolute_difference_in_changes_between_members_as_percent_of_their_mean_size": 1.3}, "LDA against r²SCAN+rVV10": {"on_each_member's_sign": {"agree": 2, "disagree": 0}, "on_each_pair's_order": {"agree": 1, "disagree": 0}, "mean_difference": -0.0165, "mean_absolute_difference_as_percent_of_the_mean_size": 7.4, "mean_absolute_difference_in_changes_between_members_as_percent_of_their_mean_size": 13.6}, "one-shot HSE06 against r²SCAN+rVV10": {"on_each_member's_sign": {"agree": 2, "disagree": 0}, "on_each_pair's_order": {"agree": 1, "disagree": 0}, "mean_difference": -0.015, "mean_absolute_difference_as_percent_of_the_mean_size": 1.0, "mean_absolute_difference_in_changes_between_members_as_percent_of_their_mean_size": 1.7}}}, {"quantity": "the solution energy in the middle, against the dopants' and the host's own compounds and free H2O at 0 K, in eV for each atom of the first-named dopant", "methods_and_checks": ["Single points, in VASP unless another code is named, on r²SCAN+rVV10 structures that the learned potential PET-MAD searched, at 0 K with static nuclei. One-shot HSE06 is HSE06's energy and levels on r²SCAN+rVV10's orbitals, without self-consistency. Each member is in the lowest form that was found to keep its phase and its dopants' depth, and their sites in those needn't be alike. r²SCAN+rVV10's segregation energies, against 4 estimated from annealed surfaces (Y in ZrO2 and Al2O3, Ca in MgO and Mg in Al2O3): 143% off on average (our mark is 50%), and 3 are too large in size; 4 of 4 have the right sign. This missed our marks. Their trends across dopants, and the solution energies, are unchecked. A search with twice the effort, from another seed, found a lower form, by over 0.05 eV a cell, in 3 of 35 of the dopants' depths that keep their phase. The largest gain was 1.05 eV a cell, or 70% of their mean solution energy."], "members": [{"member": "1 Al for Zr and 1 interstitial H", "note": "Its record lists doubts.", "r²SCAN+rVV10": 1.27, "r²SCAN": 1.262, "PBEsol": 1.2, "LDA": 1.178, "one-shot HSE06": 1.372}, {"member": "1 La for Zr and 1 interstitial H", "note": "Its record lists doubts.", "r²SCAN+rVV10": 0.282, "r²SCAN": 0.254, "PBEsol": 0.186, "LDA": 0.152, "one-shot HSE06": 0.276}, {"member": "1 Y for Zr and 1 interstitial H", "note": "Its record lists doubts.", "r²SCAN+rVV10": 0.139, "r²SCAN": 0.159, "PBEsol": 0.148, "LDA": 0.054, "one-shot HSE06": 0.253}], "agreement": {"margin": 0.03, "all methods": {"on_each_member's_sign": {"agree": 3, "disagree": 0}, "on_each_pair's_order": {"agree": 2, "disagree": 0, "too_close_to_tell": 1}}, "r²SCAN against r²SCAN+rVV10": {"on_each_member's_sign": {"agree": 3, "disagree": 0}, "on_each_pair's_order": {"agree": 3, "disagree": 0}, "mean_difference": -0.00533, "mean_absolute_difference_as_percent_of_the_mean_size": 3.3, "mean_absolute_difference_in_changes_between_members_as_percent_of_their_mean_size": 4.2}, "PBEsol against r²SCAN+rVV10": {"on_each_member's_sign": {"agree": 3, "disagree": 0}, "on_each_pair's_order": {"agree": 3, "disagree": 0}, "mean_difference": -0.0523, "mean_absolute_difference_as_percent_of_the_mean_size": 10.3, "mean_absolute_difference_in_changes_between_members_as_percent_of_their_mean_size": 9.3}, "LDA against r²SCAN+rVV10": {"on_each_member's_sign": {"agree": 3, "disagree": 0}, "on_each_pair's_order": {"agree": 3, "disagree": 0}, "mean_difference": -0.102, "mean_absolute_difference_as_percent_of_the_mean_size": 18.2, "mean_absolute_difference_in_changes_between_members_as_percent_of_their_mean_size": 4.0}, "one-shot HSE06 against r²SCAN+rVV10": {"on_each_member's_sign": {"agree": 3, "disagree": 0}, "on_each_pair's_order": {"agree": 2, "disagree": 0, "too_close_to_tell": 1}, "mean_difference": 0.07, "mean_absolute_difference_as_percent_of_the_mean_size": 13.1, "mean_absolute_difference_in_changes_between_members_as_percent_of_their_mean_size": 10.6}}}, {"quantity": "the solution energy in the top layer, against the dopants' and the host's own compounds and free H2O at 0 K, in eV for each atom of the first-named dopant", "methods_and_checks": ["Single points, in VASP unless another code is named, on r²SCAN+rVV10 structures that the learned potential PET-MAD searched, at 0 K with static nuclei. One-shot HSE06 is HSE06's energy and levels on r²SCAN+rVV10's orbitals, without self-consistency. Each member is in the lowest form that was found to keep its phase and its dopants' depth, and their sites in those needn't be alike. r²SCAN+rVV10's segregation energies, against 4 estimated from annealed surfaces (Y in ZrO2 and Al2O3, Ca in MgO and Mg in Al2O3): 143% off on average (our mark is 50%), and 3 are too large in size; 4 of 4 have the right sign. This missed our marks. Their trends across dopants, and the solution energies, are unchecked. A search with twice the effort, from another seed, found a lower form, by over 0.05 eV a cell, in 3 of 35 of the dopants' depths that keep their phase. The largest gain was 1.05 eV a cell, or 70% of their mean solution energy."], "members": [{"member": "1 Al for Zr and 1 interstitial H", "note": "Its record lists doubts.", "r²SCAN+rVV10": -0.315, "r²SCAN": -0.33, "PBEsol": -0.266, "LDA": -0.256, "one-shot HSE06": -0.305}, {"member": "1 La for Zr and 1 interstitial H", "note": "Its record lists doubts.", "r²SCAN+rVV10": -2.275, "r²SCAN": -2.196, "PBEsol": -2.198, "LDA": -2.495, "one-shot HSE06": -2.236}, {"member": "1 Y for Zr and 1 interstitial H", "note": "Its record lists doubts.", "r²SCAN+rVV10": -1.86, "r²SCAN": -1.753, "PBEsol": -1.696, "LDA": -1.961, "one-shot HSE06": -1.708}], "agreement": {"margin": 0.03, "all methods": {"on_each_member's_sign": {"agree": 3, "disagree": 0}, "on_each_pair's_order": {"agree": 3, "disagree": 0}}, "r²SCAN against r²SCAN+rVV10": {"on_each_member's_sign": {"agree": 3, "disagree": 0}, "on_each_pair's_order": {"agree": 3, "disagree": 0}, "mean_difference": 0.057, "mean_absolute_difference_as_percent_of_the_mean_size": 4.5, "mean_absolute_difference_in_changes_between_members_as_percent_of_their_mean_size": 6.2}, "PBEsol against r²SCAN+rVV10": {"on_each_member's_sign": {"agree": 3, "disagree": 0}, "on_each_pair's_order": {"agree": 3, "disagree": 0}, "mean_difference": 0.0967, "mean_absolute_difference_as_percent_of_the_mean_size": 6.5, "mean_absolute_difference_in_changes_between_members_as_percent_of_their_mean_size": 5.9}, "LDA against r²SCAN+rVV10": {"on_each_member's_sign": {"agree": 3, "disagree": 0}, "on_each_pair's_order": {"agree": 3, "disagree": 0}, "mean_difference": -0.0873, "mean_absolute_difference_as_percent_of_the_mean_size": 8.5, "mean_absolute_difference_in_changes_between_members_as_percent_of_their_mean_size": 14.2}, "one-shot HSE06 against r²SCAN+rVV10": {"on_each_member's_sign": {"agree": 3, "disagree": 0}, "on_each_pair's_order": {"agree": 3, "disagree": 0}, "mean_difference": 0.067, "mean_absolute_difference_as_percent_of_the_mean_size": 4.5, "mean_absolute_difference_in_changes_between_members_as_percent_of_their_mean_size": 7.2}}}]}